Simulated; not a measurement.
{"formula": "Co2Sn3Se3", "space_group": "R-3", "property": "effective masses", "method": {"name": "r²SCAN without spin–orbit coupling or phonons, as the bare bands' conductivity masses, averaged over each edge's carriers at 300 K", "program": "The DFT code and BoltzTraP2 26.3.1", "known_error": "We have no test on the edges of a gap that may lie between d levels, whose masses depend strongly on the functional."}, "notes": ["A carrier's mass is the harmonic mean over directions.", "The distance to the next band is the least at one k-point, among the states within 0.1 eV of the edge.", "Coordinates of k are in the reciprocal axes of the conventional cell."], "caution": "Some of these results are doubtful; see the notes after them.", "values": {"electron_mass_mₑ": 1.1, "electron_masses_by_direction_mₑ": {"in the ab plane": 1.4, "along c": 0.82}, "electron_density_of_states_mass_mₑ": 2.6, "effective_density_of_conduction_states_at_300_K_per_cm3": 1e+20, "conduction_bottom_at": "Γ", "distance_to_the_next_conduction_band_eV": 0.0, "hole_mass_mₑ": 0.25, "hole_masses_by_direction_mₑ": {"in the ab plane": 0.26, "along c": 0.23}, "hole_density_of_states_mass_mₑ": 0.22, "effective_density_of_valence_states_at_300_K_per_cm3": 2.7e+18, "valence_top_at": "Γ", "distance_to_the_next_valence_band_eV": 0.41}, "structure": {"cell": {"a": 12.355, "c": 15.078}, "sites": [["Co", "6c", 0, 0, 0.243], ["Co", "18f", 0.0005, 0.4973, 0.7583], ["Sn", "18f", 0.0044, 0.838, 0.3396], ["Sn", "18f", 0.057, 0.2705, 0.9429], ["Se", "18f", 0.0116, 0.8372, 0.834], ["Se", "18f", 0.0553, 0.4496, 0.1043]], "relaxed_in": "r²SCAN", "starting_structure": "a calculated one from the Materials Project"}, "ground_state": {"method": "r²SCAN", "program": "dft", "energy_above_hull_meV_per_atom": 0, "magnetic_order": "none"}, "notes_on_the_results": {"notes": ["HSE06 puts the conduction bottom at zone-boundary point k = (0, 1, 0.5), so the electrons' masses may differ from these.", "The remaining notes are on the crystal's structure and ground state.", "At its size, the gap in r²SCAN is typically 20 to 40% too narrow, by our tests, and can be under half the real one."]}, "run_times": {"this_property": ["r²SCAN single point with band energies, 7 runs (32 atoms, 32 k-points): from 14 s (bands at 1 k-point) to 2.7 min (bands at 320 k-points) on 16 vCPUs (AMD EPYC), summing to 11 min.", "BoltzTraP2, band interpolation and Boltzmann transport (32 atoms, 10 bands, 636 irreducible k-points): 10 s on 4 vCPUs (AMD EPYC).", "Together these used 2.9 vCPU-hours."]}}